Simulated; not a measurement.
{"material": "amorphous SiO₂/largely crystalline HfO₂ with an oxide layer of 75% Y and 25% Lu", "family": "dipole layers between amorphous silica and largely crystalline hafnia", "design": {"dopant": "Y", "codopant": "Lu", "share": 25}, "added_cations_1e14_per_cm2": {"Lu": 1.81, "Y": 5.44}, "method": "Learned potentials made this structure. NEP89 quenched the two films, and PET-MAD relaxed them, and then, with every mass set to 25 u, melted the middle of the stack at 5000 K, held it at 3200 K for 4.5 ps, cooled it to 1400 K in 9 ps and then to 100 K, and relaxed it. r²SCAN at 500 eV (PAW, Γ point, dipole correction) then relaxed it for up to 12 steps, towards 0.12 eV/Å. Atoms tagged 0 stayed where the potentials put them, and those tagged 2 moved as one body. The undoped stacks' and crystalline oxides' values were calculated beforehand in the DFT code, with the same PAW files. A threshold shift is the vacuum step of a blank, which is the same stack with a layer of HfO₂, less this stack's.", "check_against_measurements": "This method missed its check: for six elements, differences between mean shifts were 0.32 V off, where 0.25 was allowed and predicting no change gives 0.44. That supports a large change's direction, and not its size. The other quantities are unchecked. No measured shift was compared for Lu. Measured with Y alone, in other stacks: −0.14 V for 0.1 nm of its oxide, and −0.22 V for 0.7 nm (Zheng et al., IEEE Transactions on Electron Devices, 2022).", "limits": "There is no silicon channel, gate metal or fixed charge, and the layer was put at the interface by hand. The potentials have no explicit long-range electrostatics. PET-MAD's energies favour large dipoles more than r²SCAN's do, so it probably exaggerates differences between layers. The slab's free faces can set its gap. The melt's height is fixed by an assumed volume for each oxide, which the added thickness mostly repeats.", "note": "This is one small glass. Its step scatters from glass to glass by 0.6 to 1.2 V, depending on the layer, so only the mean of many is a prediction. A state's shares are as the DFT code divides it among the atoms, and another division would give other shares.", "zero_of_the_shifts": "The blank only adds HfO₂ to HfO₂, which should shift nothing, yet its vacuum step lies 0.26 ± 0.05 V from that of the stack with no layer, for an unknown cause. So the zero of these shifts is unsure by about that much, and those from the blank were mostly more negative than the measured ones.", "threshold_shift_of_all_cells_V": {"mean": -0.288, "standard_error": 0.077, "cells": 128, "mean_from_the_stack_with_no_layer": -0.024}, "r2SCAN": {"vacuum_step_hafnia_less_silica_eV": -1.769, "slab_gap_eV": 3.907, "highest_filled_state_shares": {"Si": 0.03, "O": 0.95, "Hf": 0.0, "Y": 0.02, "Lu": 0.0}, "lowest_empty_state_shares": {"Si": 0.0, "O": 0.39, "Hf": 0.6, "Y": 0.0, "Lu": 0.0}, "threshold_shift_V": -0.373, "largest_force_left_eV_per_angstrom": 0.089, "dopants": {"Lu": {"effective_coordination_number": 6.0, "oxygen_bond_angstrom": 2.224, "share_of_its_oxygens_on_Si": 0.15, "share_of_its_oxygens_on_Hf": 1.0}, "Y": {"effective_coordination_number": 5.66, "oxygen_bond_angstrom": 2.28, "share_of_its_oxygens_on_Si": 0.5, "share_of_its_oxygens_on_Hf": 0.58}}, "Si_O_Si_bridges": 41, "oxygens_on_one_Si": 14, "O_O_bonds": 0}, "structure_from_the_learned_potentials": {"cell_angstrom": [10.5, 10.5, 29.0], "elements": "Si Si O O O Si O Si Si O O Si O O Si O O O O O O Si O O Si Si Si Si O O O Si O O O O Si O Si O O O O O Si O O O Si O O Si O Si O O Si O O O Si O Si O O O O O Si O Si O Hf O Hf O O O O O O O O O Hf Hf Hf Hf O O O O O O O Hf Hf Hf O O O O O Hf Hf O O O O Hf O Hf O O O Hf O Hf Hf O Hf O O Hf O O O O Hf Hf Hf O Hf O O O O O Hf O Hf O O O O O O Y Y O O O O O O Lu O Y Y Y Y O Lu O", "tags": "11010011101110000100101101000010011000100000001101111100010111110011101111111111112121212122211211222122222122221212212212121221212111212111122211111111111111111111", "positions_angstrom": [[5.299, 3.857, 11.951], [5.768, 7.561, 9.421], [6.332, 1.3, 5.093], [0.619, 9.189, 13.568], [5.314, 8.679, 8.3], [4.929, 1.329, 5.946], [3.922, 4.283, 15.469], [7.909, 4.054, 10.518], [2.271, 4.58, 11.285], [9.841, 3.925, 6.82], [2.24, 5.388, 9.871], [0.868, 2.078, 10.196], [7.909, 2.54, 11.002], [1.359, 10.039, 5.339], [8.41, 9.022, 7.287], [3.289, 8.158, 5.52], [5.456, 6.79, 6.316], [5.207, 2.341, 11.506], [3.045, 9.826, 7.532], [9.927, 9.384, 6.858], [4.519, 6.651, 9.903], [8.284, 3.799, 7.281], [2.993, 0.486, 12.031], [10.163, 1.357, 11.032], [10.483, 0.13, 5.984], [0.232, 3.211, 15.048], [7.74, 1.018, 5.867], [6.879, 6.454, 7.01], [4.402, 2.863, 6.026], [0.426, 1.409, 6.855], [1.818, 0.883, 9.701], [3.821, 6.833, 6.299], [3.861, 0.31, 5.256], [4.331, 7.076, 15.439], [7.916, 10.041, 19.04], [8.003, 7.577, 6.682], [0.567, 2.962, 7.246], [3.082, 6.84, 7.777], [2.703, 10.352, 10.583], [7.867, 2.301, 6.854], [8.279, 9.181, 8.879], [9.19, 0.723, 5.113], [6.716, 6.516, 8.63], [3.444, 5.372, 5.672], [4.472, 10.071, 8.306], [1.948, 3.514, 6.672], [5.69, 3.963, 13.553], [4.218, 10.378, 9.879], [2.856, 9.693, 5.902], [1.176, 1.871, 14.897], [8.581, 1.373, 13.301], [3.482, 5.826, 8.957], [6.565, 8.291, 10.633], [4.989, 3.168, 14.823], [8.104, 3.951, 8.873], [0.556, 2.949, 8.864], [3.469, 4.04, 6.622], [9.502, 2.386, 15.872], [7.447, 10.14, 6.649], [6.468, 4.644, 11.053], [8.666, 1.328, 11.71], [3.796, 4.578, 11.814], [10.083, 5.156, 12.651], [9.168, 4.783, 11.326], [3.98, 4.497, 8.127], [5.157, 0.792, 7.48], [1.17, 5.496, 12.128], [7.733, 0.052, 11.158], [4.325, 5.701, 16.227], [7.414, 4.981, 6.586], [8.021, 9.082, 10.485], [9.205, 8.421, 11.306], [6.029, 9.178, 18.495], [9.268, 7.557, 16.135], [7.579, 1.353, 19.751], [1.918, 10.152, 16.316], [7.346, 7.544, 18.054], [9.41, 2.202, 20.215], [0.778, 4.166, 16.243], [2.096, 8.886, 10.642], [8.659, 4.726, 16.024], [2.29, 2.729, 20.228], [2.39, 9.542, 23.899], [5.938, 7.864, 20.258], [2.387, 2.858, 22.373], [0.328, 0.803, 16.583], [5.887, 8.107, 22.379], [7.705, 6.358, 16.288], [4.138, 6.703, 21.893], [6.013, 2.729, 20.174], [9.389, 9.538, 23.904], [7.637, 9.225, 22.086], [2.387, 1.482, 23.846], [7.947, 4.951, 18.531], [9.209, 10.24, 16.088], [4.14, 0.192, 23.471], [0.771, 6.537, 19.783], [7.417, 6.443, 19.797], [2.388, 6.732, 23.848], [0.638, 9.225, 22.083], [0.641, 6.704, 21.892], [5.972, 9.764, 16.599], [0.638, 3.975, 22.08], [5.888, 2.858, 22.373], [7.639, 0.191, 23.472], [2.385, 4.29, 23.9], [7.636, 6.705, 21.893], [4.239, 8.234, 18.334], [4.137, 1.454, 21.889], [7.638, 5.442, 23.472], [0.64, 1.453, 21.888], [9.388, 2.857, 22.373], [2.477, 5.391, 19.864], [5.889, 4.286, 23.902], [2.641, 0.344, 19.463], [4.137, 5.442, 23.474], [7.639, 1.453, 21.889], [5.528, 8.685, 14.968], [0.639, 5.441, 23.471], [9.388, 6.728, 23.846], [0.797, 1.356, 19.781], [4.138, 3.976, 22.085], [2.386, 7.926, 20.265], [9.388, 8.107, 22.377], [5.641, 5.354, 19.515], [4.141, 9.228, 22.082], [9.388, 1.477, 23.842], [10.277, 3.902, 13.664], [2.389, 8.108, 22.376], [4.096, 1.702, 19.769], [0.639, 0.192, 23.469], [7.038, 7.332, 14.705], [4.035, 6.634, 19.632], [5.556, 0.361, 19.433], [5.887, 9.536, 23.907], [0.258, 10.362, 18.503], [9.389, 4.288, 23.9], [7.736, 2.438, 18.043], [6.11, 3.775, 18.072], [0.633, 2.335, 18.012], [9.45, 3.814, 17.57], [5.889, 1.476, 23.84], [7.639, 3.976, 22.083], [5.885, 6.727, 23.848], [4.196, 2.988, 18.23], [6.871, 9.948, 14.009], [6.093, 2.843, 16.018], [9.378, 8.692, 17.972], [0.703, 7.889, 11.881], [9.713, 6.581, 13.265], [0.164, 4.891, 18.786], [4.479, 1.727, 14.279], [1.627, 3.109, 11.203], [4.182, 9.439, 13.789], [3.454, 5.767, 17.602], [2.305, 9.144, 18.209], [9.31, 7.421, 20.098], [9.009, 8.57, 14.22], [7.594, 1.164, 15.276], [2.32, 0.053, 14.073], [5.251, 0.478, 12.454], [0.807, 7.664, 18.181], [2.167, 4.099, 18.106], [5.862, 5.397, 16.775]]}, "structure_after_r2SCAN": {"cell_angstrom": [10.5, 10.5, 29.0], "elements": "Si Si O O O Si O Si Si O O Si O O Si O O O O O O Si O O Si Si Si Si O O O Si O O O O Si O Si O O O O O Si O O O Si O O Si O Si O O Si O O O Si O Si O O O O O Si O Si O Hf O Hf O O O O O O O O O Hf Hf Hf Hf O O O O O O O Hf Hf Hf O O O O O Hf Hf O O O O Hf O Hf O O O Hf O Hf Hf O Hf O O Hf O O O O Hf Hf Hf O Hf O O O O O Hf O Hf O O O O O O Y Y O O O O O O Lu O Y Y Y Y O Lu O", "tags": "11010011101110000100101101000010011000100000001101111100010111110011101111111111112121212122211211222122222122221212212212121221212111212111122211111111111111111111", "positions_angstrom": [[5.279, 3.722, 11.768], [5.739, 7.544, 9.408], [6.332, 1.3, 5.093], [0.56, 9.062, 13.362], [5.314, 8.679, 8.3], [4.929, 1.329, 5.946], [3.732, 4.005, 15.104], [7.905, 4.048, 10.495], [2.264, 4.479, 11.222], [9.841, 3.925, 6.82], [2.21, 5.354, 9.844], [0.853, 2.005, 10.13], [7.953, 2.617, 11.202], [1.359, 10.039, 5.339], [8.41, 9.022, 7.287], [3.289, 8.158, 5.52], [5.456, 6.79, 6.316], [5.165, 2.246, 11.211], [3.045, 9.826, 7.532], [9.927, 9.384, 6.858], [4.498, 6.637, 9.905], [8.284, 3.799, 7.281], [2.801, 0.439, 11.845], [10.12, 1.288, 10.909], [10.483, 0.13, 5.984], [0.065, 2.961, 14.79], [7.74, 1.018, 5.867], [6.879, 6.454, 7.01], [4.402, 2.863, 6.026], [0.426, 1.409, 6.855], [1.737, 0.808, 9.52], [3.821, 6.833, 6.299], [3.861, 0.31, 5.256], [4.251, 6.774, 15.093], [7.688, 9.607, 18.714], [8.003, 7.577, 6.682], [0.567, 2.962, 7.246], [3.082, 6.84, 7.777], [2.561, 10.256, 10.425], [7.867, 2.301, 6.854], [8.279, 9.181, 8.879], [9.19, 0.723, 5.113], [6.716, 6.516, 8.63], [3.444, 5.372, 5.672], [4.472, 10.071, 8.306], [1.948, 3.514, 6.672], [5.67, 3.679, 13.371], [4.153, 10.317, 9.87], [2.856, 9.693, 5.902], [1.035, 1.652, 14.632], [8.671, 1.01, 13.222], [3.464, 5.817, 8.952], [6.496, 8.318, 10.621], [4.816, 2.886, 14.536], [8.104, 3.951, 8.873], [0.556, 2.949, 8.864], [3.469, 4.04, 6.622], [9.339, 2.118, 15.593], [7.447, 10.14, 6.649], [6.432, 4.604, 10.961], [8.66, 1.259, 11.653], [3.796, 4.481, 11.719], [10.067, 5.058, 12.528], [9.188, 4.842, 11.156], [3.98, 4.497, 8.127], [5.157, 0.792, 7.48], [1.179, 5.36, 12.105], [7.629, 0.133, 10.964], [4.169, 5.4, 15.89], [7.414, 4.981, 6.586], [7.942, 9.115, 10.459], [9.078, 8.478, 11.376], [5.823, 8.763, 18.103], [8.999, 7.301, 15.729], [7.344, 0.936, 19.358], [1.796, 9.903, 16.026], [7.149, 7.087, 17.65], [9.178, 1.804, 19.823], [0.578, 3.921, 15.982], [1.983, 8.783, 10.432], [8.395, 4.443, 15.853], [2.069, 2.332, 19.863], [2.156, 9.101, 23.516], [5.713, 7.468, 19.874], [2.154, 2.417, 21.99], [0.153, 0.485, 16.238], [5.654, 7.666, 21.996], [7.46, 6.112, 15.762], [3.904, 6.262, 21.51], [5.783, 2.309, 19.809], [9.156, 9.097, 23.521], [7.404, 8.784, 21.703], [2.154, 1.041, 23.463], [7.718, 4.359, 18.461], [9.016, 9.945, 15.783], [3.906, -0.249, 23.088], [0.54, 6.174, 19.405], [7.198, 6.026, 19.422], [2.155, 6.291, 23.466], [0.405, 8.784, 21.7], [0.407, 6.263, 21.509], [5.858, 9.333, 16.204], [0.404, 3.534, 21.698], [5.654, 2.418, 21.991], [7.406, -0.25, 23.089], [2.152, 3.849, 23.517], [7.403, 6.264, 21.51], [4.023, 7.874, 17.954], [3.903, 1.013, 21.507], [7.405, 5.001, 23.089], [0.407, 1.012, 21.505], [9.155, 2.416, 21.99], [2.256, 5.028, 19.492], [5.656, 3.845, 23.52], [2.419, -0.044, 19.105], [3.904, 5.001, 23.091], [7.406, 1.012, 21.506], [5.394, 8.397, 14.486], [0.405, 5.0, 23.088], [9.155, 6.288, 23.463], [0.582, 0.964, 19.41], [3.905, 3.535, 21.702], [2.153, 7.551, 19.888], [9.155, 7.666, 21.994], [5.392, 4.985, 19.135], [3.908, 8.787, 21.699], [9.155, 1.036, 23.459], [10.103, 3.719, 13.438], [2.156, 7.667, 21.993], [3.875, 1.31, 19.383], [0.406, -0.249, 23.086], [6.894, 7.082, 14.127], [3.811, 6.26, 19.244], [5.325, -0.015, 18.954], [5.654, 9.095, 23.525], [0.043, 9.992, 18.128], [9.155, 3.847, 23.518], [7.51, 1.96, 17.626], [5.901, 3.4, 17.737], [0.448, 1.978, 17.671], [9.218, 3.445, 17.325], [5.656, 1.035, 23.458], [7.405, 3.535, 21.7], [5.652, 6.286, 23.466], [3.967, 2.635, 17.884], [6.686, 9.799, 13.665], [5.858, 2.502, 15.75], [9.156, 8.323, 17.6], [0.655, 7.769, 11.728], [9.71, 6.48, 13.13], [-0.061, 4.506, 18.503], [4.261, 1.484, 13.963], [1.646, 2.999, 11.145], [4.036, 9.178, 13.352], [3.254, 5.442, 17.232], [2.087, 8.765, 17.845], [9.083, 7.04, 19.731], [8.856, 8.485, 13.847], [7.415, 0.877, 15.084], [2.279, -0.097, 13.86], [5.117, 0.333, 12.11], [0.579, 7.282, 17.785], [1.971, 3.741, 17.764], [5.695, 5.054, 16.441]]}, "run_times": ["melt and quench of 2 cells with the learned potential PET-MAD, 64 runs (164 atoms): 2,551 to 5,134 s each on 4 vCPUs (AMD EPYC, Intel Xeon).", "r²SCAN relaxation, 128 runs (164 atoms): 140 to 786 s each on 16 vCPUs (AMD EPYC, Intel Xeon).", "HSE06 single point, 4 runs (164 atoms): 558 to 772 s each on 16 vCPUs (AMD EPYC)."]}